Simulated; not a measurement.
{"formula": "Ca3Au4P2", "space_group": "C2/m", "property": "Bader charges", "method": {"name": "r²SCAN, with Bader's analysis of the density", "program": "our DFT code", "known_error": "In our tests on over 100 crystals, our DFT code's and VASP's mean charges of an element differed by 0.01 e in the median, and by about 0.3 e at most, in perchlorates, where our DFT code's match a calculation with all the electrons."}, "notes": ["A Bader charge is not an oxidation state: in a salt it's usually smaller, and in an alloy it also counts how the atoms share the space.", "Our own script averages the atoms' charges, and gives any maximum of the density on a bond between two like atoms of a non-metal or metalloid to those atoms.", "Electrons between the atoms, as in an electride, count as an atom's unless the density has a maximum there.", "The values leave out spin–orbit coupling."], "structure": {"cell": {"a": 10.862, "b": 4.331, "c": 8.636, "beta": 108.68}, "sites": [["Ca", "2a", 0, 0, 0], ["Ca", "4i", 0.3336, 0, 0.3448], ["Au", "4i", 0.0517, 0, 0.373], ["Au", "4i", 0.2811, 0, 0.9253], ["P", "4i", 0.3945, 0, 0.7197]], "relaxed_in": "r²SCAN", "starting_structure": "a calculated one from the Alexandria database"}, "values": {"mean_charges_e": {"Ca": 1.48, "Au": -0.73, "P": -0.76}, "mean_basin_volumes_Å3": {"Ca": 13.4, "Au": 26.4, "P": 23.3}}, "ground_state": {"method": "r²SCAN", "program": "our DFT code", "energy_above_hull_meV_per_atom": 15, "magnetic_order": "none"}, "run_times": {"this_property": ["Our DFT code, r²SCAN single point with Bader charges (9 atoms, 480 k-points): 14 s on 16 vCPUs (AMD EPYC)."]}}